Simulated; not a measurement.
{"formula": "NbC2H6SeCl5", "space_group": "Cmc2_1", "property": "Bader charges", "method": {"name": "r²SCAN+rVV10, with Bader's analysis of the density", "program": "our DFT code", "known_error": "In our tests on over 100 crystals, our DFT code's and VASP's mean charges of an element differed by 0.01 e in the median, and by about 0.3 e at most, in perchlorates, where our DFT code's match a calculation with all the electrons."}, "notes": ["A Bader charge is not an oxidation state: in a salt it's usually smaller, and in an alloy it also counts how the atoms share the space.", "Our own script averages the atoms' charges, and gives any maximum of the density on a bond between two like atoms of a non-metal or metalloid to those atoms."], "caution": "The crystal's structure or ground state is in some doubt; see the notes after the results.", "structure": {"cell": {"a": 7.983, "b": 11.837, "c": 10.752}, "sites": [["Nb", "4a", 0, 0.2058, 0], ["C", "8b", 0.1804, 0.4459, 0.1946], ["H", "8b", 0.1637, 0.3787, 0.2625], ["H", "8b", 0.1724, 0.4709, 0.7372], ["H", "8b", 0.2019, 0.0638, 0.645], ["Se", "4a", 0, 0.4361, 0.0731], ["Cl", "4a", 0, 0.017, 0.9468], ["Cl", "4a", 0, 0.1744, 0.2142], ["Cl", "4a", 0, 0.2773, 0.7966], ["Cl", "8b", 0.211, 0.2678, 0.5038]], "relaxed_in": "r²SCAN+rVV10", "starting_structure": "a measured one from the Crystallography Open Database"}, "values": {"mean_charges_e": {"Nb": 2.38, "C": -0.24, "H": 0.08, "Se": 0.2, "Cl": -0.52}, "mean_basin_volumes_Å3": {"Nb": 11.2, "C": 11.4, "H": 6.3, "Se": 27.5, "Cl": 30.7}}, "ground_state": {"method": "r²SCAN+rVV10", "program": "our DFT code", "energy_above_hull_meV_per_atom": 20, "magnetic_order": "none"}, "notes_on_the_results": {"notes": ["The remaining notes are on the crystal's structure and ground state.", "In our tests on crystals of molecules, so narrow a gap in r²SCAN+rVV10 was typically 25 to 40% narrower than HSE06's."]}, "run_times": {"this_property": ["Our DFT code, r²SCAN+rVV10 single point with Bader charges (30 atoms, 96 k-points): 25 s on 16 vCPUs (AMD EPYC)."]}}